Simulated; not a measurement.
{"formula": "K2TcOCl5", "space_group": "Pnma", "property": "band gap", "method": {"name": "HSE06, without phonons or spin–orbit coupling, but for the values that name the coupling", "program": "dft", "known_error": "In our tests on 25 oxides of early transition metals to which it gave 2 to 4 eV, HSE06 missed the measured gap, mostly an edge of absorption, by 0.4 eV on average, and was usually too wide."}, "values": {"band_gap_eV": 2.29, "gap_type": "direct", "valence_top_at": "Γ", "conduction_bottom_at": "Γ", "least_direct_gap_eV": 2.29, "band_gap_with_spin_orbit_eV": 2.29}, "structure": {"cell": {"a": 12.925, "b": 9.872, "c": 6.673}, "sites": [["K", "8d", 0.1434, 0.0007, 0.166], ["Tc", "4c", 0.408, 0.25, 0.1629], ["O", "4c", 0.0062, 0.25, 0.4913], ["Cl", "4c", 0.2501, 0.25, 0.3958], ["Cl", "4c", 0.2764, 0.25, 0.9148], ["Cl", "4c", 0.5, 0.25, 0.4717], ["Cl", "8d", 0.1058, 0.5099, 0.6841]], "relaxed_in": "r²SCAN+rVV10", "starting_structure": "a calculated one from the Materials Project"}, "ground_state": {"method": "r²SCAN+rVV10", "program": "dft", "energy_above_hull_meV_per_atom": 50, "band_gap_eV": 0.87, "magnetic_order": "none"}, "notes_on_the_results": {"notes": ["Spin–orbit coupling doesn't change the gap in r²SCAN on this structure, and so is taken not to change HSE06's."]}, "run_times": {"this_property": ["HSE06 single point with band energies (36 atoms, 12 k-points, bands at 6 k-points): 38 s on 32 vCPUs (AMD EPYC).", "r²SCAN single point (36 atoms, 12 k-points): 20 s on 4 vCPUs (AMD EPYC).", "r²SCAN single point (36 atoms, 48 k-points): 11 s on 16 vCPUs (AMD EPYC).", "r²SCAN single point with band energies, 2 runs (36 atoms, 36 k-points): 15 s (bands at 4 k-points) and 33 s (bands at 54 k-points) on 16 vCPUs (AMD EPYC).", "r²SCAN+SOC single point with band energies (36 atoms, 24 k-points, with a search for the band edges over many further k-points): 34 s on 16 vCPUs (AMD EPYC).", "Together these used 46 vCPU-minutes.", "Of these, the runs added for a study of the band edges with spin–orbit coupling (methods run: r²SCAN, r²SCAN+SOC) used 26 vCPU-minutes.", "A calculation may also rest on runs that weren't added for it."]}}